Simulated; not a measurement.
{"formula": "CsAuBr2Cl6", "space_group": "P1", "property": "electric field gradients and quadrupole couplings", "method": {"name": "r²SCAN+rVV10", "program": "dft", "known_error": "These runs use's own PAW data, which differ from the ground state's."}, "notes": ["The gradients are for atoms at rest. Vzz is the tensor's principal value of largest size. A coupling is the size of eQVzz/h, for the isotope's tabulated quadrupole moment Q (Stone, IAEA, INDC(NDS)-0833, 2021). A site's number counts its element's sites in the structure's order.", "Spin–orbit coupling is left out, which can move the gradients at and beside Au. In our tests it moved some heavy elements' by next to nothing, and Bi's in Bi₂Se₃ by over half.", "The remaining notes are on the crystal's structure and ground state.", "In our tests on compounds of Rh, Ir, Pd, Pt or Au with oxygen or a halogen, the gap in r²SCAN+rVV10 was typically 30 to 50% narrower than HSE06's, which may itself be too wide."], "caution": "Some of these results are doubtful; see the notes after them.", "structure": {"cell": {"a": 7.313, "b": 7.45, "c": 7.222, "alpha": 64.86, "beta": 60.95, "gamma": 83.02}, "sites": [["Cs", "1a", 0, 0, 0], ["Au", "1a", 0.6429, 0.2509, 0.4864], ["Br", "1a", 0.4154, 0.7807, 0.2041], ["Br", "1a", 0.8846, 0.5252, 0.7441], ["Cl", "1a", 0.3662, 0.3816, 0.4188], ["Cl", "1a", 0.4375, 0.1138, 0.0397], ["Cl", "1a", 0.5359, 0.9546, 0.527], ["Cl", "1a", 0.7141, 0.5455, 0.4868], ["Cl", "1a", 1.059, 0.5264, -0.0729], ["Cl", "1a", 0.9337, 0.1192, 0.5129]], "relaxed_in": "r²SCAN+rVV10", "starting_structure": "a calculated one from the Alexandria database"}, "values": {"sites": {"Cs": {"Vzz_1e21_V_per_m2": 1.89, "asymmetry": 0.85, "isotope": "133Cs", "quadrupole_coupling_size_MHz": 0.157, "highest_NQR_line_MHz": 0.031}, "Au": {"Vzz_1e21_V_per_m2": -2.23, "asymmetry": 0.66, "Vzz_axis": "at 79° to its shortest bond (to Cl)", "isotope": "197Au", "quadrupole_coupling_size_MHz": 29.5, "highest_NQR_line_MHz": 15.8}, "Br1": {"Vzz_1e21_V_per_m2": 121, "asymmetry": 0.06, "isotope": "79Br", "quadrupole_coupling_size_MHz": 903, "highest_NQR_line_MHz": 452}, "Br2": {"Vzz_1e21_V_per_m2": 123, "asymmetry": 0.05, "isotope": "79Br", "quadrupole_coupling_size_MHz": 917, "highest_NQR_line_MHz": 459}, "Cl1": {"Vzz_1e21_V_per_m2": 24.0, "asymmetry": 0.61, "isotope": "35Cl", "quadrupole_coupling_size_MHz": 47.5, "highest_NQR_line_MHz": 25.2}, "Cl2": {"Vzz_1e21_V_per_m2": 39.5, "asymmetry": 0.05, "isotope": "35Cl", "quadrupole_coupling_size_MHz": 78.0, "highest_NQR_line_MHz": 39.0}, "Cl3": {"Vzz_1e21_V_per_m2": 31.1, "asymmetry": 0.17, "isotope": "35Cl", "quadrupole_coupling_size_MHz": 61.4, "highest_NQR_line_MHz": 30.8}, "Cl4": {"Vzz_1e21_V_per_m2": 23.3, "asymmetry": 0.6, "isotope": "35Cl", "quadrupole_coupling_size_MHz": 46.0, "highest_NQR_line_MHz": 24.3}, "Cl5": {"Vzz_1e21_V_per_m2": 38.6, "asymmetry": 0.06, "isotope": "35Cl", "quadrupole_coupling_size_MHz": 76.3, "highest_NQR_line_MHz": 38.2}, "Cl6": {"Vzz_1e21_V_per_m2": 30.6, "asymmetry": 0.11, "isotope": "35Cl", "quadrupole_coupling_size_MHz": 60.5, "highest_NQR_line_MHz": 30.3}}}, "ground_state": {"method": "r²SCAN+rVV10", "program": "dft", "energy_above_hull_meV_per_atom": 33, "magnetic_order": "none"}, "notes_on_the_results": {"notes": ["By Löwdin's projections in the DFT code, Au's d orbitals hold 9.24 electrons, and dxy + dx²−y² − (dxz + dyz)/2 − dz² is −0.46, with z along the axis of Vzz. These counts move charge from anions to cations, so they compare only between sites with like neighbours, and to about 0.03 electron. A positive imbalance makes Vzz more positive, but uneven p orbitals, which aren't counted, often outweigh it.", "The gradient at Au is less sure than the known error says. Those of linear gold(I) were 11 to 38% too small, and those of square-planar gold(III) up to 1.9 mm/s off, most of all where the measured one is near zero.", "Where the asymmetry is near 1, Vzz's sign and axis say little.", "The remaining notes are on the crystal's structure and ground state.", "The crystal's relaxation moved far from the starting structure."]}, "run_times": {"this_property": ["r²SCAN+rVV10 single point with electric field gradients (10 atoms, 5×5×5 k-mesh): 32 s on 4 vCPUs (Intel Xeon).", "r²SCAN+rVV10 single point (10 atoms, 5×5×5 k-mesh): 40 s on 16 vCPUs (Intel Xeon).", "Together these used 13 vCPU-minutes."]}}